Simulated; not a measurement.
{"formula": "Sc3FeAg", "space_group": "P2_1/m", "property": "plasma frequency and Fermi velocity", "method": {"name": "r²SCAN", "program": "The DFT code and BoltzTraP2 26.3.1", "known_error": "In our tests on 28 metals, its plasma frequencies missed the measured ones by 13% in the median and were mostly too high, most of all in the magnets Fe and FeSn, at 1.7 and 2.6 times the measured."}, "notes": ["BoltzTraP2 interpolated the bands from 1980 irreducible k-points. The sums over the Fermi surface are at 300 K, without spin–orbit coupling. The plasma frequency is Drude's, unscreened. All electrons are taken to have one mean free path λ, which isn't calculated. Correlations that make electrons heavier are left out.", "These are the figures of the magnetic order that is given, and can change much with that order.", "The remaining notes are on the crystal's structure and ground state.", "r²SCAN puts the magnetic metals Cr, Fe and Co too low in energy beside many of their compounds, so one that has been made can seem unstable, most of all where that element is among its competing phases.", "r²SCAN can give a metal moments that are too large, or that the real one lacks, and can choose the wrong order."], "structure": {"cell": {"a": 7.938, "b": 3.377, "c": 8.059, "beta": 109.1}, "sites": [["Sc", "2e", 0.0849, 0.25, 0.3344], ["Sc", "2e", 0.2854, 0.25, 0.9405], ["Sc", "2e", 0.5736, 0.25, 0.6859], ["Fe", "2e", 0.9057, 0.25, 0.9281], ["Ag", "2e", 0.7212, 0.25, 0.3571]], "relaxed_in": "r²SCAN", "starting_structure": "a calculated one from the Alexandria database"}, "values": {"plasma_frequency_eV": 1.92, "rms_fermi_velocity_1e5_m_per_s": 2.12, "resistivity_times_mean_free_path_1e-16_ohm_m2": 33.6, "lowest_plasma_frequency_eV": 1.49, "highest_plasma_frequency_eV": 2.51, "resistivity_times_mean_free_path_along_best_axis_1e-16_ohm_m2": 24.7, "resistivity_times_mean_free_path_along_worst_axis_1e-16_ohm_m2": 45.4, "spin_polarisation_of_current_percent": 26}, "ground_state": {"method": "r²SCAN", "program": "dft", "energy_above_hull_meV_per_atom": 84, "magnetic_order": "ferrimagnetic"}, "notes_on_the_results": {"notes": ["The plasma frequency is 2.51 eV along b, 1.61 at 14° from [10−1] and 1.49 at 14° from [101], with a root mean square of 1.92.", "The resistivity times λ is 24.7 × 10⁻¹⁶ Ω m² along b, 37.3 at 10° from [10−1] and 45.4 at 11° from [101], with a harmonic mean of 33.6.", "The mean plasma frequency is 1.53 eV for the majority spin and 1.17 eV for the minority spin, which add in squares. In these sums the two spins have 0.17 and 0.47 states per eV and atom, with root-mean-square velocities of 3.29 and 1.51 × 10⁵ m/s. With one relaxation time, the current's spin polarisation is 26%, in favour of the majority spin."]}, "run_times": {"this_property": ["r²SCAN single point with band energies, 11 runs (10 atoms, 528 k-points, spin-polarised): from 40 s (bands at 104 k-points) to 76 s (bands at 495 k-points) on 16 vCPUs (AMD EPYC), summing to 10 min.", "BoltzTraP2, band interpolation and Boltzmann transport, 4 runs (10 atoms, 15 bands): from 4 s (275 irreducible k-points) to 15 s (1,980 irreducible k-points) on 4 vCPUs (AMD EPYC), summing to 30 s.", "Together these used 2.8 vCPU-hours."]}}